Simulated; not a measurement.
{"formula": "CsCa(CO3)2", "space_group": "C2/c", "property": "orbital make-up of the electronic states", "method": {"name": "r²SCAN, with Löwdin's projections of the states", "program": "our DFT code", "known_error": "In our tests on 61 crystals, our DFT code and VASP agreed within 0.05 eV on a centre and 1 point on a share nine times in ten, but another choice of orbitals often changes a share by 10 to 60% of itself, and typically moves a centre by 0.1 eV, or by 0.3 for an early metal's d and 0.7 for a metal's p."}, "notes": ["Our DFT code projects the states on free atoms' orbitals, made orthogonal by Löwdin's method, and our own script averages over energy, so counts and shares are approximate.", "A shell's centre is the mean energy of the middle 80% of its filled states, over all its element's atoms, and its marks are the means around their 10% and 90% points. Its count includes its share of the bonds, so a formally empty shell has one too.", "What a shell has below the lowest energy that is counted, as in the 2s bands of N, O and F, is left out, so its count can be short.", "Energies are from the Fermi level, and states are counted down to −12 eV, or −17 for Cs 5p. A shell may have gaps between its marks, so its centre is a mean and needn't be a level. Weight in a distant band can pull a mark far out, and the centre too.", "Densities of states are of both spins, and are converged to about 5%, except beside narrow peaks and in dips. Those at the Fermi level are averaged over about 0.1 eV, so beside a steep edge they take in its tail.", "The empty d shell of Cs isn't projected on, though those of Ca, Sr and Ba are. So the other atoms' figures take in part of that weight, and can read up to about a fifth higher than they would beside one of those three.", "The rest of the states lies in shells that aren't named, such as most elements' outer s, or in no orbital, as between the atoms. Most metals' empty p shells aren't projected on, so their neighbours' counts and shares take in part of that weight.", "The empty d shell of Ca is projected on for the shares, and not for the counts.", "The d shell of Ca is wide enough to take in part of the neighbours' states, so its weight at the Fermi level can be too high.", "These states are calculated without spin–orbit coupling, which would split Cs 5p.", "The remaining notes are on the crystal's structure and ground state.", "r²SCAN can give a metal moments that are too large, or that the real one lacks, and can choose the wrong order."], "caution": "The crystal's structure or ground state is in some doubt; see the notes after the results.", "structure": {"cell": {"a": 9.235, "b": 9.951, "c": 7.57, "beta": 114.47}, "sites": [["Cs", "4e", 0, 0.1062, 0.25], ["Ca", "4e", 0, 0.6353, 0.25], ["C", "8f", 0.2161, 0.3874, 0.2328], ["O", "8f", 0.086, 0.3619, 0.0855], ["O", "8f", 0.1657, 0.1918, 0.7238], ["O", "8f", 0.225, 0.5089, 0.8354]], "relaxed_in": "r²SCAN", "starting_structure": "a calculated one from the Alexandria database"}, "values": {"filled_shells": {"Cs 5p": {"electrons_per_atom": 6.0, "centre_eV": -6.41, "lower_mark_eV": -7.0, "upper_mark_eV": -5.3}, "C 2p": {"electrons_per_atom": 1.3, "centre_eV": -6.04, "lower_mark_eV": -6.9, "upper_mark_eV": -5.3}, "O 2p": {"electrons_per_atom": 4.8, "centre_eV": -3.26, "lower_mark_eV": -7.1, "upper_mark_eV": -1.1}}, "states_at_the_fermi_level_per_eV_per_atom": 0.52, "mean_states_per_eV_per_atom_in_ranges_from_the_fermi_level": {"−1.5 to 0 eV": 0.35, "−0.3 to 0 eV": 0.33, "0 to 0.3 eV": 0.34, "0 to 1.5 eV": 0.068}, "shares_at_the_fermi_level_percent": {"O 2p": 98, "Ca 3d": 1, "the rest": 1}, "states_at_the_fermi_level_per_eV_per_atom_of_its_element": {"Ca 3d": 0.064, "C 2p": 0.001, "O 2p": 0.85}}, "ground_state": {"method": "r²SCAN", "program": "our DFT code", "energy_above_hull_meV_per_atom": 65, "magnetic_order": "ferromagnetic", "kind_of_order_is_decided_in_this_method": false}, "notes_on_the_results": {"notes": ["Within 1.5 eV of the Fermi level the density of states, per eV and atom and averaged over about 0.1 eV, is highest (1.53) at the lower end of that range. Within 1.5 eV of the Fermi level it is lowest (0.000) at the upper end of that range.", "The remaining notes are on the crystal's structure and ground state.", "The crystal's relaxation moved far from the starting structure.", "The magnetic order is undecided, since a rougher run with opposed spins, which are slight within the atomic spheres, ended near or below parallel spins and wasn't followed up.", "The crystal's carriers and moments are those of holes in its anions' p bands. A functional without exact exchange spreads such holes too far, and so can a hybrid on the same symmetric structure. A real crystal would probably trap them, on single anions or in bonds between two, and not be a magnetic metal."]}, "run_times": {"this_property": ["Our DFT code, r²SCAN single point with density of states, 2 runs (20 atoms, 180 k-points, 10×10×10 k-mesh for the density of states, spin-polarised): 3.0 to 3.7 min each on 16 vCPUs (Intel Xeon).", "Of these, the runs added for the analysis of the shells (methods run: r²SCAN) used 59 vCPU-minutes.", "Of these, the runs added for the analysis of the Fermi level (methods run: r²SCAN) used 47 vCPU-minutes.", "A calculation may also rest on runs that weren't added for it."]}}